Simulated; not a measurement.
{"formula": "SrCaMnNbO6", "space_group": "I-4m2", "property": "magnetic ground state among collinear orders", "method": {"name": "r²SCAN+U (U = 1.7 eV on Mn)", "program": "dft", "known_error": "On oxides and halides with a U in our tests, it told rightly whether a magnet has a net moment or is an antiferromagnet in 158 of 184, missed measured ordered moments by 0.3 μB on average, and gave an order to 10 of 11 that really have none. Its competing phases and elements may have used any of our builds. Put on one zero, their energies agreed within 0.13 meV per atom in nine of ten, but about one magnetic run in fifty ended in another state."}, "notes": ["The moments are spins alone, and a site's is that within a sphere whose radius is about 0.4 of its atom's shortest bond.", "A label such as O1 counts that element's sites, in the structure's order.", "In our tests on oxides, the gap in r²SCAN with a U missed measured ones by 0.5 eV on average, and was about as often too wide as too narrow.", "With a U, an order of the d orbitals can distort a crystal far more than it really does."], "caution": "Some of these results are doubtful; see the notes after them.", "structure": {"cell": {"a": 5.473, "c": 8.236}, "sites": [["Sr", "2a", 0, 0, 0], ["Ca", "2b", 0, 0, 0.5], ["Mn", "2c", 0, 0.5, 0.25], ["Nb", "2d", 0, 0.5, 0.75], ["O", "4f", 0, 0.5, 0.512], ["O", "8h", 0.2457, 0.7457, 0.25]], "relaxed_in": "r²SCAN+U (U = 1.7 eV on Mn)", "starting_structure": "a calculated one from the Materials Project"}, "values": {"magnetic_order": "antiferromagnetic", "kind_of_order_is_decided_in_this_method": true, "net_moment_μB_per_formula_unit": 0.0, "site_moments_μB": {"Mn": [3.26, -3.26], "O1": [0.06, -0.06]}, "list_of_orders": [{"order": "the ground state's order (spins opposed in all of the Mn–Mn pairs at 5.47 Å and half at 5.65 Å)", "energy_meV_per_magnetic_atom": -13.5}, {"order": "spins opposed in half of the Mn–Mn pairs at 5.47 Å and half at 5.65 Å", "energy_meV_per_magnetic_atom": -9.8}, {"order": "spins opposed in none of the Mn–Mn pairs at 5.47 Å and all at 5.65 Å", "energy_meV_per_magnetic_atom": -7.3}, {"order": "parallel spins", "energy_meV_per_magnetic_atom": 0}]}, "ground_state": {"method": "r²SCAN+U", "program": "dft", "energy_above_hull_meV_per_atom": 60}, "notes_on_the_results": {"notes": ["By their coarse meshes of k-points, the list's energies can be several meV off.", "The crystal's relaxation began in space group F-43m with 10 atoms in the primitive cell, and didn't keep that symmetry.", "Another structure of this formula, one from the Materials Project in space group Cm, lies 41 meV per atom below the crystal.", "Spins are opposed in all of the Mn–Mn pairs at 5.47 Å and in half at 5.65 Å. The spins form alternating (1 −1 0) layers, 3.9 Å apart. In the usual cubic axes of the undistorted crystal, they are (100) layers.", "This is the lowest state found from four collinear starts. The list's distances and energies, per Mn, are from rougher runs with fewer k-points, on the structure relaxed from parallel spins. With the full k-points, and relaxed only where that promised a gain, this state lies 13.5 meV per Mn below parallel spins. Relaxing this order promised next to no gain, so its structure is the one to which the parallel start relaxed.", "The electrons with a U may settle in several states, and this is the lowest that a search found in this cell. The orbitals with a U have less symmetry than the starting structure, and the atoms were free to follow. A run that starts from free atoms' orbitals, with high parallel spins, ends instead in a metal. That lies 2 meV per atom above the lowest state that a search of the orbitals finds, with both on a starting guess that a learned potential had relaxed and DFT hadn't."]}}